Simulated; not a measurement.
{"property": "XPS core-level shifts at a defect", "host": "crystalline InGaZnO₄, with Ga and Zn ordered in rows", "formula": "InGaZnO4", "space_group": "P2/m", "defect": "Sn on a site of Ga next to a vacancy of Zn", "symbol": "Sn_Ga–v_Zn(-1)", "charge": -1, "series": ["Core-level shifts of Sn in crystalline InGaZnO₄, with Ga and Zn ordered in rows", "Core-level shifts of the host's atoms around a guest on a site of Ga next to a vacancy of Zn in crystalline InGaZnO₄, with Ga and Zn ordered in rows"], "method": "Every value is calculated by DFT, and not measured, in the plane-wave PAW program VASP 6.6.1. The cell has 168 sites, on a lattice from r²SCAN in our DFT code, with one mean-value k-point, a cutoff of 410 eV, a finer grid for the density than usual and the PAW files Ga_d_GW, In_d, O, Sn_d and Zn. The start is the lowest state of this charge in an earlier search of many sites, shapes and spins, in r²SCAN and HSE06. Its relaxation is in the meta-GGA r²SCAN, as a closed shell. That state's bonds, charges and core levels are used to choose at most three atoms, within 5.5 Å of the defect. On that structure, r²SCAN, the screened hybrid HSE06 and the GGA PBEsol give each one's binding energy as the difference of two total energies (ΔSCF), without and with a whole core hole. Its electron leaves the cell, the valence electrons relax, and the atoms and the other core electrons are held. The hole has no spin, and there is no spin–orbit coupling. Such an energy holds a constant of the PAW file, so only its shift is given, from a reference in the same supercell. Our own code aligns each cell with the perfect one by its far atoms' core levels, and takes out the potential of a charged defect's images, as Kumagai and Oba's point charges (Phys. Rev. B 89, 195205) in the crystal's calculated static permittivity. Bader charges are from critic2, with the smooth valence density summed in the whole density's basins, so they can differ from all-electron ones. The warm-ups start from neutral atoms' density, which in a charged cell draws a harmless warning from VASP's mixer (BRMIX).", "definitions": "A positive shift is to a higher binding energy. It's that between two peaks of one sample, with one Fermi level, in the limit of few defects. A defect that moves the Fermi level also moves all the peaks together, which isn't counted. A charged defect's own potential is counted, with no screening by free carriers or by a nearby defect of the other sign. The initial-state part is from the Kohn–Sham core level in the ground state, and the screening part is the rest, which is negative where the electrons screen the hole better than at the reference. The final state is the one that an SCF with a closed shell reached, and there are no satellites, widths or intensities. Few atoms lie beside a dilute defect, so a shift doesn't show that its peak could be seen. A small v is a vacancy.", "lab_check": "This method missed its lab check, whose mark was a mean miss of 25%. On 36 shifts of a host's atom with one or two known bonds changed, r²SCAN's mean miss was 0.63 eV, or 56% of the measured shifts' mean size (59% in HSE06 and 52% in PBEsol). Of the 34 that were measured at 0.3 eV or more, it gave 33 the right sign and 1 almost no shift, but it gave the smaller shift of Si–H in silicon the wrong sign. All are lines of O, C, Si, Ge or As, so no metal's line was checked, and none was measured at a lone defect in a bulk crystal. They are of the same bond at a surface, at an interface or in a film, where its strain, screening and charge differ. Our shift was too large in 13 of the 14 where our defect was charged (mostly O–H), and too small in 15 of the 22 where it was neutral. On 6 shifts between two forms of a guest, mostly in heavily doped or implanted samples, r²SCAN's mean miss was 2.55 eV (89%), with every sign right. Most of that miss is from two shifts in SiO₂ between forms of opposite charge, which it made about 2.5 times too large.", "known_error": "In our tests in r²SCAN, a cell about twice as large moved 35 shifts at 16 charged defects by a mean 0.02 eV (1.5% of their mean size) and at most 0.08, and 12 shifts at 6 neutral ones by a mean 0.04 eV (6%) and at most 0.15, at a deep defect in silicon. A cutoff of 600 eV with harder PAW files for the light elements moved 20 shifts by a mean 0.01 eV (0.7%). Like atoms' core levels in the perfect cells differ by up to 0.04 eV, and mostly by under 0.01, so a shift of under 0.1 eV means little. Searching 61 defects again, with three times the random moves, found a lower state at 7 of their 183 stable charges (4%).", "lines": [{"line": "Sn 3d", "atom": "Sn1", "which": "the defect's own Sn", "neighbours_in_r²SCAN": "5 O at 1.96 to 2.05 Å", "Bader_charge_in_r²SCAN_e": 2.45, "against": "the line of Sn_Ga(+1) in the same crystal", "shift_eV": {"r²SCAN": -0.92, "HSE06": -0.94, "PBEsol": -0.87}, "agreement_between_methods": "The three methods agree on the sign. They span 0.07 eV, or 8% of their mean size.", "parts_in_r²SCAN_eV": {"initial_state": -0.94, "screening": 0.02}, "alignment_and_images_included_in_r²SCAN_eV": -0.62, "reference_sites_in_r²SCAN": [{"neighbours": "5 O at 1.97 to 2.12 Å", "Bader_charge_e": 2.44}]}, {"line": "O 1s", "atom": "O6", "which": "the O whose bonds the defect changes most, or one of several such, which is on or near a site of its own, 2.0 Å from the nearest part of the defect", "neighbours_in_r²SCAN": "1 Ga at 1.85 Å, 1 Zn at 1.95 Å and 1 Sn at 2.04 Å", "Bader_charge_in_r²SCAN_e": -1.27, "against": "the line of O on the same kind of site in the perfect crystal", "shift_eV": {"r²SCAN": -0.37, "HSE06": -0.36, "PBEsol": -0.39}, "shift_from_the_mean_line_of_all_its_sites_eV": {"r²SCAN": -0.29, "HSE06": -0.3, "PBEsol": -0.29}, "agreement_between_methods": "The three methods agree on the sign. They span 0.03 eV, or 8% of their mean size.", "parts_in_r²SCAN_eV": {"initial_state": -0.43, "screening": 0.06}, "alignment_and_images_included_in_r²SCAN_eV": -0.26, "reference_sites_in_r²SCAN": [{"is_this_atom's": true, "share": 0.25, "neighbours": "2 Ga at 1.88 to 2.15 Å and 2 Zn at 1.97 to 1.98 Å", "Bader_charge_e": -1.3, "shift_from_the_mean_eV": 0.07}, {"share": 0.25, "neighbours": "2 Ga at 1.89 to 1.90 Å and 2 Zn at 1.99 to 2.34 Å", "Bader_charge_e": -1.3, "shift_from_the_mean_eV": 0.27}, {"share": 0.25, "neighbours": "1 Zn at 1.98 Å and 3 In at 2.15 to 2.17 Å", "Bader_charge_e": -1.28, "shift_from_the_mean_eV": -0.24}, {"share": 0.25, "neighbours": "1 Ga at 1.94 Å and 3 In at 2.21 to 2.23 Å", "Bader_charge_e": -1.3, "shift_from_the_mean_eV": -0.1}]}, {"line": "O 1s", "atom": "O9", "which": "of the O at and around the defect, the one with the largest initial-state shift, which is on or near a site of its own, 2.1 Å from the nearest part of the defect", "neighbours_in_r²SCAN": "2 Ga at 1.83 to 1.84 Å and 1 Zn at 2.12 Å", "Bader_charge_in_r²SCAN_e": -1.27, "against": "the line of O on the same kind of site in the perfect crystal", "shift_eV": {"r²SCAN": -1.13, "HSE06": -1.16, "PBEsol": -1.08}, "shift_from_the_mean_line_of_all_its_sites_eV": {"r²SCAN": -0.86, "HSE06": -0.89, "PBEsol": -0.82}, "agreement_between_methods": "The three methods agree on the sign. They span 0.08 eV, or 7% of their mean size.", "parts_in_r²SCAN_eV": {"initial_state": -1.2, "screening": 0.07}, "alignment_and_images_included_in_r²SCAN_eV": -0.25, "reference_sites_in_r²SCAN": [{"share": 0.25, "neighbours": "2 Ga at 1.88 to 2.15 Å and 2 Zn at 1.97 to 1.98 Å", "Bader_charge_e": -1.3, "shift_from_the_mean_eV": 0.07}, {"is_this_atom's": true, "share": 0.25, "neighbours": "2 Ga at 1.89 to 1.90 Å and 2 Zn at 1.99 to 2.34 Å", "Bader_charge_e": -1.3, "shift_from_the_mean_eV": 0.27}, {"share": 0.25, "neighbours": "1 Zn at 1.98 Å and 3 In at 2.15 to 2.17 Å", "Bader_charge_e": -1.28, "shift_from_the_mean_eV": -0.24}, {"share": 0.25, "neighbours": "1 Ga at 1.94 Å and 3 In at 2.21 to 2.23 Å", "Bader_charge_e": -1.3, "shift_from_the_mean_eV": -0.1}]}], "structure_in_r²SCAN": {"shape": "One Sn lies on a 5-fold site of Ga, with 5 O at 1.96 to 2.05 Å. A 5-fold site of Zn is empty, 3.11 Å from the Sn.", "largest_force_eV_per_Å": 0.05, "triplet_above_the_closed_shell_at_this_structure_and_k_point_eV": 2.52, "nearest_and_most_shifted_atoms": {"columns": "atom, x, y and z (Å from the defect's middle), Bader charge (e), and initial-state shift (eV; Ga 2p, O 1s, Sn 3d and Zn 2p) from its own site in the perfect crystal, or for one of the defect's own atoms from its reference", "rows": ["Sn1 0.026 0.955 1.227 +2.45 -0.94", "O2 0.061 -1.004 1.269 -1.27 -0.39", "O3 1.741 1.953 1.103 -1.30 -0.12", "O4 -1.704 1.980 1.164 -1.30 +0.02", "O5 -0.059 -0.964 -3.251 -1.22 -1.14", "O6 0.048 1.166 -0.797 -1.27 -0.43", "O7 0.000 0.999 3.280 -1.30 +0.05", "O8 1.794 -1.931 -0.742 -1.27 -1.13", "O9 -1.858 -2.007 -0.875 -1.27 -1.20", "Ga10 1.677 1.933 -1.217 +1.92 -0.24", "Zn11 -1.682 -1.935 1.241 +1.35 -0.54", "Ga12 1.706 -1.926 1.219 +1.94 -0.59", "Zn13 -1.698 1.890 -1.279 +1.33 -0.22", "Zn14 1.596 -3.772 -1.231 +1.33 -0.49", "Ga15 3.275 -0.946 -1.146 +1.92 -0.49", "Ga16 -3.345 -0.983 -1.182 +1.92 -0.51", "Ga17 -1.711 -3.815 -1.165 +1.93 -0.54", "O18 3.306 -0.922 1.092 -1.31 -0.51"]}, "references": {"Sn_Ga(+1)": "One Sn lies on a 5-fold site of Ga, with 5 O at 1.97 to 2.12 Å."}, "primitive_cell_Å": ["6.6346 0.0248 0.0275", "-1.6479 2.8543 0.0000", "1.6985 0.9806 8.6074"], "supercell_matrix": [[-2, -3, 1], [0, 3, -1], [-1, -3, -1]], "nearest_image_Å": 13.2}, "run_times": ["r²SCAN relaxation in VASP, with core levels and a triplet's single point, 2 runs (167 to 168 atoms): 1,475 to 3,264 s each on 16 vCPUs (AMD EPYC).", "r²SCAN relaxation of the perfect cell in VASP, with core levels (168 atoms): 1,183 s on 16 vCPUs (AMD EPYC).", "r²SCAN single point in VASP, and its Bader charges in critic2, 3 runs (167 to 168 atoms): 723 to 1,367 s each on 16 vCPUs (AMD EPYC, Intel Xeon).", "r²SCAN single points without a core hole and with each, in VASP, from a semilocal warm-up, 3 runs (167 to 168 atoms): 1,573 to 2,516 s each on 16 vCPUs (AMD EPYC).", "HSE06 single point without a core hole, in VASP, from a semilocal warm-up, 3 runs (167 to 168 atoms): 2,083 to 3,777 s each on 16 vCPUs (AMD EPYC, Intel Xeon).", "HSE06 single point with a core hole, in VASP, from a semilocal warm-up, 8 runs (167 to 168 atoms): 2,221 to 3,961 s each on 16 vCPUs (AMD EPYC, Intel Xeon).", "PBEsol single points without a core hole and with each, in VASP, from a semilocal warm-up, 3 runs (167 to 168 atoms): 537 to 3,202 s each on 16 vCPUs (AMD EPYC).", "PBEsol single point without a core hole, in VASP, from a semilocal warm-up (168 atoms): 293 s on 16 vCPUs (AMD EPYC)."]}